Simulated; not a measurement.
{"formula": "Ti3Fe2Ga3", "space_group": "P-62m", "property": "optical response and colour of a metal", "method": {"name": "r²SCAN", "program": "dft", "known_error": "In our tests on 21 metals, its reflectance near 633 nm missed the measured one by 4 percentage points in the median, but by 19 to 28 in copper, TiN and AuAl₂, and in an earlier test by 38 in VN."}, "notes": ["The spectrum is that of independent particles, without local fields or spin–orbit coupling. The free electrons' damping isn't calculated, but taken as 0.1 eV. The transitions between bands are smeared by 0.1 eV, and their lifetimes, which would smooth peaks and dips, are left out.", "A reflectance is a flat surface's at normal incidence, and the colour is that of its mirror reflection in daylight. They and ε are means over polarisations. The film is free-standing and has that mean ε, and the sunlight is AM1.5G. The sphere is far smaller than the wavelength, and a value for a range is a mean over photon energy.", "These are the figures of the magnetic order that is given, and can change much with that order. The plasma energy and colour can be far off if the moments are false.", "The lowest plasmon is taken as the first energy at which ε₁ rises through zero with an ε₂ under 2, or under 5 if that zero is sharp. The strongest peak of energy loss can lie far higher. Over 8 eV ε₁ often grazes zero, so the plasmon can be many eV wide, and another zero could have counted. Its energy hasn't been tested against measurement.", "The remaining notes are on the crystal's structure and ground state.", "r²SCAN puts the magnetic metals Cr, Fe and Co too low in energy beside many of their compounds, so one that has been made can seem unstable, most of all where that element is among its competing phases.", "r²SCAN can give a metal moments that are too large, or that the real one lacks, and can choose the wrong order."], "structure": {"cell": {"a": 6.645, "c": 3.067}, "sites": [["Ti", "3f", 0.4202, 0, 0], ["Fe", "2d", "1/3", "2/3", 0.5], ["Ga", "3g", 0.7652, 0, 0.5]], "relaxed_in": "r²SCAN", "starting_structure": "a calculated one, made by putting other elements into a structure from the Materials Project or the Crystallography Open Database and relaxing it with the learned potential PET-OMat"}, "values": {"unscreened_plasma_energy_of_free_electrons_eV": 3.53, "least_unscreened_plasma_energy_over_polarisations_eV": 2.64, "polarisation_of_plasmon_and_onset": "along c", "lowest_plasmon_eV": 16.22, "interband_onset_eV": null, "reflectance_percent": {"450 nm": 52, "550 nm": 53, "633 nm": 57, "650 nm": 58}, "permittivity_at_633_nm": {"ε1": -1.1, "ε2": 22}, "interband_ε2": {"0.5 eV": 60, "0.75 eV": 44, "1 eV": 35, "1.25 eV": 37, "1.5 eV": 38, "2 eV": 22, "3 eV": 19, "5 eV": 10}, "plasmonic_quality_−ε1/ε2_at_633_nm": 0.05, "colour_CIELAB": {"L*": 78, "a*": 1, "b*": 2, "C*": 2}, "sunlight_absorbed_by_an_opaque_piece_percent": 41, "daylight_through_a_10_nm_film_percent": 21, "width_of_hyperbolic_range_eV": 0.0, "absorption_of_a_small_sphere_in_water_um2_per_um3": {"400 to 700 nm": 13, "700 to 1350 nm": 3.9}, "mean_interband_ε2_from_800_to_2500_nm": 41}, "ground_state": {"method": "r²SCAN", "program": "dft", "energy_above_hull_meV_per_atom": 88, "magnetic_order": "ferrimagnetic"}, "notes_on_the_results": {"notes": ["The free electrons' plasma energy is 3.53 eV (2.6 across c and 4.8 along c). The plasmon is given for light polarised along c, where the crystal conducts best. That polarisation's ε₁ first rises through zero at 2.23 eV, but with an ε₂ of 19 that is too damped to count as a plasmon. The lowest zero that is sharp, or has little loss, is the plasmon at 16.22 eV.", "For light polarised along c, the ε₂ of the transitions between bands is already over 1 at 0.3 eV, the lowest energy that is looked at, so no onset is given. A clear window, in which it stays under 1 just above the plasmon, is looked for only where the plasmon lies under 5 eV.", "At 633 nm, by axis, ε is 0.18 + 23i across c and −3.6 + 20i along c.", "The absorption of a small sphere of it in water has no strong, clear peak between 0.5 and 5 eV, but rises to 52 μm² per μm³ by 5 eV. The sphere's plasmon needs ε₁ near −3.5 and a small ε₂.", "From 0.35 eV to 1.59 eV, ε₁ is negative for one polarisation and positive for another, and that is the widest of several such stretches. But to count as hyperbolic it has to be larger in size than ε₂ in both, and no such range is 0.05 eV wide. Within that stretch it comes nearest at 0.95 eV, where ε is 15 + 39i across c and −13 + 35i along c."]}, "run_times": {"this_property": ["r²SCAN single point with independent-particle optics (8 atoms, 1,024 k-points, 119 bands, k·p interpolation between the k-points, spin-polarised): 4.2 min on 4 vCPUs (AMD EPYC)."]}}